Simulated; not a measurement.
{"formula": "AgCrZrS4", "space_group": "P2/m", "property": "orbital make-up of the electronic states", "method": {"name": "r²SCAN, with Löwdin's projections of the states", "program": "our DFT code", "known_error": "In our tests on 61 crystals, our DFT code and VASP agreed within 0.05 eV on a centre and 1 point on a share nine times in ten, but another choice of orbitals often changes a share by 10 to 60% of itself, and typically moves a centre by 0.1 eV, or by 0.3 for an early metal's d and 0.7 for a metal's p."}, "notes": ["Our DFT code projects the states on free atoms' orbitals, made orthogonal by Löwdin's method, and our own script averages over energy, so counts and shares are approximate.", "A shell's centre is the mean energy of the middle 80% of its filled states, over all its element's atoms, and its marks are the means around their 10% and 90% points. Its count includes its share of the bonds, so a formally empty shell has one too.", "The shares of the highest filled and the lowest empty state are means over any states that are degenerate with them. Those within 0.3 eV can differ, since a flatter band nearby can outweigh that state.", "The rest of the states lies in shells that aren't named, such as most elements' outer s, or in no orbital, as between the atoms. Most metals' empty p shells aren't projected on, so their neighbours' counts and shares take in part of that weight.", "The remaining notes are on the crystal's structure and ground state.", "r²SCAN can choose the wrong magnetic order, or give one to a crystal that really has none."], "caution": "The crystal's structure or ground state is in some doubt; see the notes after the results.", "values": {"filled_shells": {"Ag 4d": {"electrons_per_atom": 9.8, "centre_eV": -3.41, "lower_mark_eV": -4.7, "upper_mark_eV": -1.7}, "Cr 3d": {"electrons_per_atom": 4.7, "centre_eV": -2.35, "lower_mark_eV": -5.2, "upper_mark_eV": -0.9}, "Zr 4d": {"electrons_per_atom": 2.6, "centre_eV": null, "lower_mark_eV": null, "upper_mark_eV": -1.5}, "S 3p": {"electrons_per_atom": 4.7, "centre_eV": -3.04, "lower_mark_eV": -5.0, "upper_mark_eV": -1.0}}, "shares_within_0.3_eV_of_the_valence_band_top_percent": {"S 3p": 70, "Ag 4d": 17, "Cr 3d": 7, "Zr 4d": 4, "the rest": 4}, "shares_within_0.3_eV_of_the_conduction_band_bottom_percent": {"Zr 4d": 63, "S 3p": 17, "Cr 3d": 9, "Ag 4d": 1, "the rest": 10}, "shares_of_the_highest_filled_state_percent": {"S 3p": 70, "Ag 4d": 20, "Zr 4d": 4, "Cr 3d": 2, "the rest": 4}, "shares_of_the_lowest_empty_state_percent": {"Zr 4d": 70, "S 3p": 14, "Cr 3d": 6, "the rest": 10}}, "structure": {"cell": {"a": 6.148, "b": 3.624, "c": 12.825, "beta": 87.83}, "sites": [["Ag", "1a", 0, 0, 0], ["Ag", "1h", 0.5, 0.5, 0.5], ["Cr", "2m", 0.0293, 0, 0.7457], ["Zr", "2n", 0.5124, 0.5, 0.7536], ["S", "2m", 0.2932, 0, 0.3596], ["S", "2m", 0.3368, 0, 0.8664], ["S", "2n", 0.1329, 0.5, 0.1473], ["S", "2n", 0.1836, 0.5, 0.6392]], "relaxed_in": "r²SCAN", "starting_structure": "a calculated one from the Materials Project"}, "ground_state": {"method": "r²SCAN", "program": "our DFT code", "energy_above_hull_meV_per_atom": 33, "magnetic_order": "antiferromagnetic"}, "notes_on_the_results": {"notes": ["Part of Zr 4d lies far down, among the s bands, which pull its lower mark down to −10.8 eV, and can pull its centre too, which comes out at −3.95 eV, so neither is given as a value.", "Energies are from the valence-band top, and states are counted down to −12 eV, or −17 for Cr 3d, Zr 4d and S 3p. A shell may have gaps between its marks, so its centre is a mean and needn't be a level. Weight in a distant band can pull a mark far out, and the centre too.", "The remaining notes are on the crystal's structure and ground state.", "Another structure of this formula, one from the Materials Project in space group Imma, lies 27 meV per atom below the crystal.", "Without a U, the gap in r²SCAN of a compound with moments on an open d shell can be several times too narrow."]}, "run_times": {"this_property": ["Our DFT code, r²SCAN single point with density of states (28 atoms, 72 k-points, 375-point k-mesh for the density of states, spin-polarised): 2.4 min on 16 vCPUs (Intel Xeon)."]}}